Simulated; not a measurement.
{"formula": "KCmW2O8", "space_group": "C2/c", "property": "relaxed structure and formation energy", "method": {"name": "r²SCAN", "program": "dft", "known_error": "On compounds of Pa to Cm in our tests, with or without rVV10, it missed over 50 measured formation enthalpies by 0.07 to 0.08 eV per atom and 147 volumes by 2.2% on average."}, "notes": ["DFT took every step of the relaxation. No distortion of lower symmetry was looked for, except any that an order of spins or orbitals brings, so the crystal may be unstable against one.", "The values with spin–orbit coupling rest on a further run, with no atom moved and the spins started along c. All the others leave it out. With Pa to Cm we haven't tested the coupling's effect on the formation energy against measurement, and it can differ much between functionals and between programs.", "The hull is built from a list of measured and predicted phases of these elements, in the same method. Most of those were relaxed by a learned potential and then loosely by DFT, which in a few left the potential's cell as it was.", "In our tests the cohesive energies of 22 transition metals missed by 0.4 eV per atom on average, and a compound carries its elements' errors in proportion.", "In our tests the cohesive energies of Th to Cm missed by up to 1 eV per atom.", "The density takes Cm's mass number as 247.", "A label such as O1 counts that element's sites, in the structure's order.", "The formation energy is relative to bcc K, antiferromagnetic distorted double hcp Cm, bcc W and O₂ molecules.", "Nearly all the compounds of Cm from which the hull is built are copies of like elements' compounds, so a missing competing phase is likelier than usual.", "Curium has no stable isotope, so this crystal is radioactive.", "In a wide-gap oxide of Ti, V, Nb, Ta, Mo or W, the gap in r²SCAN is typically 0 to 15% below the measured edge of absorption, by our tests.", "With spin–orbit coupling a gap in r²SCAN is usually too narrow, so it needn't be nearer the real one than the gap without.", "r²SCAN can choose the wrong magnetic order, or give one to a crystal that really has none."], "caution": "Some of these results are doubtful; see the notes after them.", "structure": {"cell": {"a": 10.81, "b": 10.561, "c": 7.638, "beta": 130.9}, "sites": [["K", "4e", 0, 0.2017, 0.25], ["Cm", "4e", 0, 0.7733, 0.25], ["W", "8f", 0.1941, 0.501, 0.736], ["O", "8f", 0.0243, 0.3937, 0.9751], ["O", "8f", 0.1296, 0.0787, 0.6867], ["O", "8f", 0.1894, 0.4272, 0.4423], ["O", "8f", 0.2301, 0.156, 0.1327]], "relaxed_in": "r²SCAN", "before_relaxation": {"source": "a guess, made by putting other elements into another crystal's structure, with its cell estimated from like compounds, by learned potentials and a fit to DFT's volumes", "space_group": "C2/c", "cell": {"a": 10.848, "b": 10.52, "c": 7.567, "beta": 131.06}, "sites": [["K", "4e", 0, 0.2096, 0.25], ["Cm", "4e", 0, 0.7754, 0.25], ["W", "8f", 0.1944, 0.495, 0.7143], ["O", "8f", 0.0185, 0.3901, 0.9715], ["O", "8f", 0.1343, 0.0908, 0.6851], ["O", "8f", 0.1867, 0.4392, 0.4423], ["O", "8f", 0.215, 0.1546, 0.1294]]}}, "values": {"formation_energy_eV_per_atom": -2.712, "energy_above_hull_meV_per_atom": 0, "cohesive_energy_eV_per_atom": 6.32, "band_gap_eV": 3.42, "gap_is_direct": false, "least_direct_gap_eV": 3.47, "density_g_per_cm3": 7.88, "volume_Å3_per_atom": 13.73, "magnetic_order": "antiferromagnetic", "kind_of_order_is_decided_in_this_method": true, "net_moment_μB_per_formula_unit": 0.0, "formation_energy_with_spin_orbit_eV_per_atom": -2.696, "band_gap_with_spin_orbit_eV": 2.77, "dimensions_of_bonding": 3, "is_polar": false, "nearest_neighbours_Å": {"W–O": 1.78, "Cm–O": 2.35, "K–O": 2.84}, "neighbours": {"K": "12 O at 2.84 to 3.44 Å [2 more O at 3.87 Å]", "Cm": "8 O (6 at 2.35 to 2.40 and 2 at 2.73 Å)", "W": "6 O at 1.78 to 2.34 Å [WO₆ octahedron, uneven bonds, angles 72 to 104°]", "O1": "2 W at 1.95 and 2.11 Å (108° apart), 1 Cm at 2.36 Å and 1 K at 3.05 Å", "O2": "1 W at 1.78 Å, 1 Cm at 2.35 Å and 2 K at 2.94 and 3.44 Å", "O3": "2 W at 1.78 and 2.34 Å (135° apart) and 2 K at 2.84 and 2.88 Å", "O4": "1 W at 1.83 Å, 2 Cm at 2.40 and 2.73 Å and 1 K at 3.18 Å"}, "shortest_distances_of_other_pairs_Å": {"W–W": 3.29, "Cm–W": 3.62, "K–W": 3.72, "K–Cm": 3.83}, "lowest_mixture_of_other_formulas": [{"formula": "Cm2W2O9", "space_group": "P2_1/c", "share_of_atoms": 0.542, "formation_energy_eV_per_atom": -2.912, "structure_is_by_analogy": true}, {"formula": "K2W2O7", "space_group": "P2_1/c", "share_of_atoms": 0.458, "formation_energy_eV_per_atom": -2.396, "structure_is_from": "the Materials Project"}], "energy_above_that_mixture_meV_per_atom": -37}, "notes_on_the_results": {"notes": ["Through its 8 O, Cm shares edges with 2 Cm and 2 W, and corners with 6 W. Through its 6 O, W shares edges with 1 Cm and 1 W, and corners with 3 Cm and 2 W (W–O–W 135°). That count leaves out K.", "Another structure of this formula, one built by analogy with a form of KSmW₂O₈, in space group C2/m, lies 1 meV per atom above the crystal, which counts as a tie, and has nearly the same volume.", "The relaxed crystal is itself among the listed phases, one built by analogy.", "The band gap is indirect, from a point near k = (0.62, 0, −0.59) to a point near k = (0, 0.63, 0). The least direct gap lies at a point near k = (0, 0.63, 0). Here k is in the reciprocal axes of the conventional cell."]}, "run_times": {"relaxation_and_ground_state": ["r²SCAN single point, 7 runs (24 atoms, spin-polarised): from 47 s (24 k-points, light settings) to 98 s (3×3×3 k-mesh) on 4 vCPUs (Intel Xeon), summing to 7.4 min.", "r²SCAN single point, 9 runs (spin-polarised): from 9 s (48 atoms, 12 k-points, light settings) to 2.3 min (24 atoms, 5×5×5 k-mesh) on 16 vCPUs, summing to 6.3 min.", "r²SCAN relaxation (24 atoms, 3×3×3 k-mesh, spin-polarised, 13 steps): 2.9 min on 16 vCPUs (Intel Xeon).", "r²SCAN single point with band energies, 4 runs (24 atoms, spin-polarised): from 16 s (3×3×3 k-mesh, bands at 12 k-points) to 3.5 min (5×5×5 k-mesh, bands at 59 k-points) on 16 vCPUs, summing to 8.4 min.", "r²SCAN+SOC single point with band energies, 2 runs (24 atoms, 3×3×3 k-mesh): 6.3 min (bands at 12 k-points) and 43 min (with a search for the band edges over many further k-points) on 16 vCPUs (Intel Xeon).", "Together these used 18 vCPU-hours."]}}